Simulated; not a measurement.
{"formula": "Ag2CuTaS4", "space_group": "Pmn2_1", "property": "refractive index and optical absorption", "method": {"name": "r²SCAN by independent particles, moved to HSE06's gap, without excitons, local fields, phonons or spin–orbit coupling", "program": "dft", "known_error": "In our tests on 54 crystals with direct gaps over 1.2 eV, it missed the refractive index measured below the gap by 3% on average, while Abbe numbers were about a quarter too high, and absorption near the edge was often only half the measured."}, "notes": ["The onsets share the error of HSE06's gap. In our tests on nine compounds of Cu with an early transition metal, HSE06 was usually too wide, by 0.3 eV on average, and in two such oxides of Ag it was within 0.25.", "Coordinates of k are in the reciprocal axes of the conventional cell.", "The remaining notes are on the crystal's structure and ground state.", "r²SCAN puts Cu's and Ag's filled d levels too high, so such a compound's gap is typically 0.6 to 1.1 eV too narrow, and can close."], "values": {"refractive_index_at_long_wavelengths": 2.77, "electronic_permittivity": 7.67, "refractive_index_at_589_nm": 3.2, "refractive_index_at_589_nm_by_polarisation": {"along a": 3.18, "along b": 3.09, "along c": 3.33}, "birefringence_at_long_wavelengths": 0.128, "birefringence_at_589_nm": 0.242, "abbe_number": null, "onset_of_direct_absorption_at_1_per_μm_eV": 2.54, "onset_above_band_gap_eV": 0.37, "onset_of_direct_absorption_at_10_per_μm_eV": 2.64, "direct_absorption_at_589_nm_per_μm": 0, "efficiency_of_an_ideal_solar_cell_0.5_μm_thick_by_direct_absorption_percent": 10.0}, "structure": {"cell": {"a": 7.599, "b": 6.883, "c": 6.627}, "sites": [["Ag", "4b", 0.2477, 0.183, 0], ["Cu", "2a", 0, 0.6635, 0.0159], ["Ta", "2a", 0, 0.333, 0.5264], ["S", "2a", 0, 0.3676, 0.1848], ["S", "2a", 0, 0.6333, 0.6731], ["S", "4b", 0.2473, 0.8293, 0.1214]], "relaxed_in": "r²SCAN", "starting_structure": "a calculated one from the Alexandria database"}, "ground_state": {"method": "r²SCAN", "program": "dft", "energy_above_hull_meV_per_atom": 30, "magnetic_order": "none"}, "notes_on_the_results": {"notes": ["Every transition is moved up by 0.71 eV, which makes the least direct gap 2.38 eV, as in HSE06. The band gap in HSE06 is 2.17 eV, and without phonons nothing is absorbed between the two.", "The transition across r²SCAN's least direct gap, at the zone-boundary point k = (0, 0.5, 0), is forbidden or nearly so: its Kane energy 2|p|²/m is under 0.01 eV. The first transition at that point whose mean Kane energy is 1 eV or more lies 0.45 eV higher.", "The polarisations' onsets lie close together: their spread, from where one reaches 1 per μm to where all do, is 0.02 eV.", "Up to 9 eV, the mean ε₂, smoothed by 0.1 eV, has peaks of 11 at 3.1 eV and 11 at 4.2 eV.", "The mean index rises by 0.8662 from 656 to 486 nm, for an Abbe number of 2.5, which doesn't count, since the crystal absorbs at or near those wavelengths.", "Sunlight (AM1.5G) offers 11.1 mA/cm² above the band gap of 2.17 eV, of which a film 500 nm thick on a mirror, with no reflection at its front, absorbs 5.8 by direct transitions. With only the radiative loss of a perfect absorber with that gap, a film's efficiency would be 10.0%."]}, "run_times": {"this_property": ["HSE06 single point with band energies (16 atoms, 54 k-points, bands at 8 k-points): 57 s on 16 vCPUs (AMD EPYC).", "r²SCAN single point with independent-particle optics (16 atoms, 54 k-points, 170 bands, k·p interpolation between the k-points): 87 s on 4 vCPUs (AMD EPYC).", "r²SCAN single point with independent-particle optics (16 atoms, 54 k-points, 1 k-point for the optics, 37 empty bands): 38 s on 4 vCPUs (AMD EPYC).", "Together these used 24 vCPU-minutes."]}}